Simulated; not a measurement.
{"formula": "Rb2O", "space_group": "Fm-3m", "property": "relaxed structure and ground state", "method": {"name": "LAK", "program": "VASP 6.6.1", "in_general": "The crystal is relaxed with density functional theory in VASP, a plane-wave PAW code, using LAK, a meta-GGA functional, with spin. DFT starts from a learned potential's guess (PET-MAD or PET-OMat) where that lies near the starting structure, and from the starting structure too where the guess goes far. A few collinear magnetic orders are tried wherever a moment survives, and the relaxation keeps the starting symmetry unless such an order lowers it. All this is at 0 K, for perfectly ordered crystals, without zero-point energy, spin–orbit coupling, a Hubbard U or long-range dispersion forces. VASP gives the energies, forces and stresses, and our own optimiser moves the atoms and the cell, with the stress corrected for the finite cutoff."}, "values": {"volume_Å3_per_atom": 25.79, "density_g_per_cm3": 4.01, "formation_energy_eV_per_atom": -1.109, "band_gap_eV": 1.64, "least_direct_gap_eV": 2.28, "magnetic_order": "none"}, "structure": {"cell": {"a": 6.764}, "sites": [["Rb", "8c", 0.25, 0.25, 0.25], ["O", "4a", 0, 0, 0]], "relaxed_in": "LAK", "starting_structure": "a measured one from the Crystallography Open Database", "before_relaxation": {"space_group": "Fm-3m", "cell": {"a": 6.74}, "sites": [["Rb", "8c", 0.25, 0.25, 0.25], ["O", "4a", 0, 0, 0]]}}, "measured": ["Measured at an unlisted temperature: a = 6.740 Å (Wyckoff, Crystal Structures, volume 1, 1963; COD 9009067). The relaxed volume is 1.1% larger."], "notes_on_the_results": {"notes": ["Relaxed Rb₂O: space group Fm-3m, 3 atoms in the primitive cell, 25.79 Å³ per atom, 4.01 g/cm³", "Neighbours: Rb has 4 O at 2.93 Å [RbO₄ tetrahedron]. O has 8 Rb at 2.93 Å [ORb₈ cube]. The shortest Rb–Rb distance is 3.38 Å.", "Formation energy: −1.109 eV per atom, from bcc Rb (space group Im-3m) and O₂ molecules.", "Magnetism: no moments survive from a start with parallel spins.", "Band gap (LAK): 1.64 eV, indirect, from X to Γ. The least direct gap is 2.28 eV, at Γ."]}, "run_times": {"this_calculation": ["VASP, LAK single point, 2 runs (3 atoms): 29 s (4×4×4 k-mesh, spin-polarised, light settings) and 41 s (7×7×7 k-mesh) on 4 vCPUs (AMD EPYC).", "The learned potential PET-OMat, finite-difference Hessian to precondition DFT's relaxation (3 atoms): 9 s on 4 vCPUs (Intel Xeon).", "VASP, LAK relaxation (3 atoms, 4×4×4 k-mesh, 3 steps): 77 s on 4 vCPUs (AMD EPYC).", "VASP, LAK single point with band energies (3 atoms, 5×5×5 k-mesh, bands at 65 k-points): 1.7 min on 4 vCPUs (AMD EPYC).", "Together these used 17 vCPU-minutes."]}}